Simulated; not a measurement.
{"step": "Ti(CH3)Cl3* → Ti(CH2)Cl3* + H*", "covered_by": "CH3CH(CH2)CH3*, 5 in the cell, or 3.7 a nm²", "abbreviations": {"CH3CH(CH2)CH3": "isobutyl, C4H9"}, "face": "γ-TiAl(110)", "about": "Part of a network of reactions for the thermal atomic layer deposition of TiAl on itself. The slab was cut from the crystal at rev-vdW-DF2's lattice (a = 2.808, c = 4.064 Å), and is 8.4 Å thick, with its lowest 57% of atoms held and Al outermost. Its indices are those of the usual four-atom cell, whose a is √2 times that one. In rev-vdW-DF2 it had the lowest surface energy, by only 1 to 3%, of 8 endings of 5 low-index faces that aren't polar, each in its smallest cell, at chemical potentials midway between those of the film's equilibria with its two neighbouring solids. In rev-vdW-DF2's tests of this slab with Cl, CO and an adatom, a finer k-mesh than the energies' moved an energy of adsorption by up to 0.02 eV (1.3%), a wider cell (where the site was the same) by 0.02 eV (1.4%), and more held layers by 0.09 eV (6.0%), where the percentages are of those energies' mean size. The film is taken to be this form of the crystal, though it may grow in another, or be amorphous. The clean slab has no moment in rev-vdW-DF2, but r²SCAN+rVV10 has a magnetic state that is 5 meV an atom lower, which isn't used.", "method": "Plane-wave PAW DFT in our DFT code. rev-vdW-DF2 made the structures and vibrations, from starts that learned potentials proposed, and r²SCAN+rVV10, optB88-vdW and RPBE are single points on those structures. optB88-vdW is close kin to rev-vdW-DF2, so their agreement shows little. RPBE has no dispersion, so it binds large fragments too weakly, to the slab and to each other. A star marks what is adsorbed. Energies are electronic, with no zero-point energy unless they say so. PET-MAD ran with D3 dispersion. The slab is Al48Ti36, with its lowest 48 atoms held, in a cell of 1.37 nm² by 27.5 Å, with a dipole correction. Its k-mesh is 2×2 shifted for structures and 3×3 for energies, which are extrapolated from a Gaussian smearing of 0.2 eV. Each energy had a search for lower electronic states. rev-vdW-DF2's also tested for a magnet, and the other methods have spin only where it found one. In a bond or a structure the slab's atoms are marked (s) and the layer's (l), and z is from the slab's highest atom under the layer alone. Atoms count as bonded within 1.22 times the sum of their covalent radii plus 0.1 Å, and hollows of different stacking aren't told apart. Wavenumbers are with the slab held still, so by the reduced mass the stretch of a bond to one of its atoms is too low, by up to about half where that atom is much the lighter. The layer is held still too, so the stretch of a heavy atom's bond to one of its light atoms can be several times too low. The layer's copies are spectators, and whatever the equation names is added to them. Every structure has that same count, which stay whole on the slab but are arranged anew, and its energy is taken against the layer alone, as its own search arranged it, which needn't be the lowest way. What is added can squeeze the spectators into the rest of a small cell, which can cost more than on a wide face at this coverage. Only a metal atom that is added, bare or in a complex, may bond to spectators, and not if one of its ligands is their like. Any other bond to one counts as another species, and so as another step. Whether such a layer would form, or last at a process's temperature, isn't tested here. Each reactant and product is at its lowest found, in a cell of its own with the whole layer. But Ti(CH3)Cl3* was sought by landing the free molecule, so a lower form may lie behind a barrier. A path may pass through such a form, and the values still count from the given one.", "the_layer_alone_in_rev-vdW-DF2": {"copies_by_their_bonds": {"C to 1 Al": 4, "C to 1 Al; C to 1 Al and 2 Ti; H to 1 Ti (×2)": 1}, "it_rebuilds_the_face": "It moves atoms of the slab by up to about 1.4 Å."}, "search": "The learned potential PET-MAD began 18 scans and 40 guesses with the bonds half made, tried tops in 64 further arrangements of the spectators, and refined the lowest. DFT tried 2 of its lowest paths, and a lower one may exist. Moves between sites, of the spectators too, are taken to be faster than the step.", "known_errors": ["Against 15 barriers of small molecules on Ru, Rh, Ir and NiAl, derived from measurements (three are those of functionals that match molecular beams, one of them RPBE), the mean absolute error was 0.41 eV (46% of the mean size) in rev-vdW-DF2, 0.50 (55%) in r²SCAN+rVV10, 0.35 (39%) in optB88-vdW and 0.16 (18%) in RPBE. On average rev-vdW-DF2 put the 7 from the gas 0.56 eV (77%) too low, the 5 splittings on the surface 0.29 eV (31%) too low and the 3 recombinations 0.28 eV (22%) too high. In rev-vdW-DF2, 29 differences between them of over 0.2 eV (0.87 on average) were 58% off, and 86% had the right sign. So rev-vdW-DF2 missed our pass mark (0.2 eV and 25%, with differences under 50% off and 85% right in sign). RPBE met it. Trends between faces are barely tested. No measured case had a halogen, a precursor or a large ligand, or was on Mo or a silicide.", "In all 26 whole reactions that were checked against tabulated enthalpies (of metal halides, carbonyls and RuO₄), all four methods put the way from the gaseous precursor to the film too far uphill, by a mean 1.6 to 1.9 eV a molecule (47% to 57% of the mean size). Their spread doesn't show this error, and how it's shared among the steps is unknown.", "That check is of clean faces. Among spectators only two values were checked, water's binding among O on Ru and CO's barrier to burning among O on Rh (with 0.44 of a layer, against the measured 0.5), and the mean absolute error was 0.18 eV (20% of the mean size) in rev-vdW-DF2, 0.33 (37%) in r²SCAN+rVV10, 0.18 (21%) in optB88-vdW and 0.27 (30%) in RPBE. These are too few for a pass.", "A lower arrangement may exist. A fragment that is no step's reactant has seldom had such a start.", "Of 161 random states and tops on covered faces, a search twice as long from another seed found one lower by over 0.1 eV for 29 (18%), by 1.12 eV at most, and only a higher one for 25. It found one for 1 of the 2 that had none.", "In 14 random cases with no spin in the narrower cells, VASP's r²SCAN+rVV10 gave the saddles' heights over their two ends within 0.008 eV of this program's on average (1.0% of their mean size), and 0.04 eV at worst."], "outcome": "The top is a saddle that was converged on DFT's forces, with a negative curvature along its mode. DFT relaxations from its two sides gave the structures before and after it. Those could stop at 0.05 eV/Å, so either may be a shelf and no true minimum.", "top_above_the_reactants_eV": {"covered": {"rev-vdW-DF2": 0.52, "r²SCAN+rVV10": 0.65, "optB88-vdW": 0.54, "RPBE": 0.5, "range": "0.15 eV, 27% of their mean size (0.13 eV without RPBE)"}, "clean": {"rev-vdW-DF2": 1.41, "r²SCAN+rVV10": 1.47, "optB88-vdW": 1.42, "RPBE": 1.46}}, "top_above_the_free_molecule_eV": {"covered": {"rev-vdW-DF2": 0.1, "r²SCAN+rVV10": 0.06, "optB88-vdW": -0.04, "RPBE": 2.53, "range": "2.57 eV, 377% of their mean size (0.14 eV without RPBE)", "signs": "differ"}, "clean": {"rev-vdW-DF2": -0.95, "r²SCAN+rVV10": -1.04, "optB88-vdW": -0.97, "RPBE": 0.33}}, "rise_of_the_top_from_the_clean_face_eV": {"rev-vdW-DF2": 1.04, "r²SCAN+rVV10": 1.1, "optB88-vdW": 0.93, "RPBE": 2.2, "range": "1.27 eV, 96% of their mean size (0.17 eV without RPBE)", "signs": "agree"}, "rates": {"about": "By transition-state theory, at kT/h over the highest in free energy of the top and the two sides, with no tunnelling, diffusion or count of equivalent paths. Where two fragments meet, a constant is per site, and is to be multiplied by both coverages. The adsorbate's atoms vibrate harmonically on a rigid slab, with imaginary modes and those under 50 cm⁻¹ raised to that, which understates the entropy of what is loosely bound. They leave out the layer's own vibrations and the entropy of its arrangements. The products apart have no energy here, so no rise to them is counted.", "°C": [200, 300, 400], "forward": {"rev-vdW-DF2_zero_point_change_to_the_top_eV": -0.18, "rev-vdW-DF2_prefactor_over_the_top_at_300_°C_per_s": "1.3e+13", "log10_rate_constant_per_s": {"rev-vdW-DF2": [9.4, 10.1, 10.6], "r²SCAN+rVV10": [8.1, 9.0, 9.7], "optB88-vdW": [9.2, 10.0, 10.5], "RPBE": [9.7, 10.3, 10.8], "range": [1.6, 1.3, 1.1], "range_without_RPBE": [1.3, 1.1, 0.9]}}, "from_the_gas": {"about": "Of an ideal gas that is trapped at every collision, and then either leaves or takes this step, on 15 sites a nm². It assumes a free way to where the path begins, which may be a ready hole in the layer, so the real chance may be orders of magnitude lower.", "collisions_per_site_and_s_at_10_Pa": [6200.0, 5600.0, 5200.0], "log10_chance_per_collision_if_the_way_in_is_free": {"rev-vdW-DF2": [-6.9, -6.7, -6.6], "r²SCAN+rVV10": [-6.5, -6.4, -6.3], "optB88-vdW": [-5.4, -5.6, -5.6], "RPBE": [-32.8, -28.1, -24.8], "range": [27.4, 22.5, 19.2], "range_without_RPBE": [1.5, 1.1, 1.0]}}}, "in_rev-vdW-DF2": {"apart": {"Ti(CH3)Cl3*": "Ti to 4 Al and 1 Ti; C to 1 Al; Cl to 1 Al (×3)"}, "along_the_path": {"before": {"eV_against_the_top_on_the_structures_mesh": -0.26, "parting_C2–H5_Å": 1.14, "bonded": "Ti to 4 Al and 1 Ti; C to 1 Al and 1 Ti; H to 1 Ti; Cl to 1 Al (×3)"}, "top": {"eV_against_the_top_on_the_structures_mesh": 0.0, "parting_C2–H5_Å": 1.48, "bonded": "Ti to 4 Al and 1 Ti; C to 1 Al and 1 Ti; H to 1 Ti; Cl to 1 Al (×3)"}, "after": {"eV_against_the_top_on_the_structures_mesh": -1.12, "parting_C2–H5_Å": 2.72, "bonded": "Ti to 4 Al and 1 Ti; C to 2 Al and 1 Ti; H to 1 Ti; H to 1 Al and 2 Ti; Cl to 1 Al (×3)"}}, "at_the_top": {"bonds_to_the_slab_Å": {"Ti1–Ti(s)": [2.65], "Ti1–Al(s)": [2.81, 2.84, 2.95, 2.97], "C2–Al(s)": [2.04], "C2–Ti(s)": [2.31], "H5–Ti(s)": [1.84], "Cl6–Al(s)": [2.33], "Cl7–Al(s)": [2.43], "Cl8–Al(s)": [2.34]}, "own_bonds_Å": {"Ti1–C2": 2.49, "Ti1–H3": 2.09, "C2–H3": 1.12, "C2–H4": 1.1, "Ti1–Cl6": 2.42, "Ti1–Cl7": 2.39, "Ti1–Cl8": 2.5}, "bader_charge_e": -2.42, "bader_charges_e": {"Ti1": 1.13, "C2": -1.03, "H3": -0.01, "H4": 0.03, "H5": -0.3, "Cl6": -0.74, "Cl7": -0.74, "Cl8": -0.77}, "work_function_eV": {"the_layer_alone": 4.2, "with_it": 4.56}, "wavenumbers_cm-1": "1055i 99 115 119 137 148 173 184 189 214 247 250 299 340 354 402 487 577 867 932 1377 1558 2792 2944", "to_the_nearest_spectators_Å": ["H4–C(l) 2.37", "Cl8–H(l) 2.53", "Cl8–H(l) 2.71"], "structure_Å": "Ti1 0.00 0.00 0.59; C2 0.82 -2.32 0.24; H3 0.05 -2.05 1.00; H4 1.43 -3.01 0.84; H5 0.14 -3.47 -0.39; Cl6 -1.94 -1.02 1.62; Cl7 1.89 1.01 1.66; Cl8 -1.23 1.96 1.54; Ti(s) -0.11 0.28 -2.04; Al(s) 2.18 -1.17 -0.74; Al(s) -2.30 -1.08 -0.68; Al(s) 2.14 1.55 -0.70; Al(s) -2.08 1.74 -0.63; Ti(s) -0.07 -2.43 -1.89; C(l) 3.25 -3.95 2.03; H(l) 0.79 3.49 1.45; H(l) -3.87 2.57 1.73"}}, "notes": ["In RPBE the reactant lies above the free molecule at this structure, so barriers and rates from that state mean little there."], "doubts": ["The barrier to getting through the layer from the gas has no estimate here, and may be what limits this step."], "notes_on_the_results": {"doubts": ["The top, with the layer, moves an atom of the slab by about 1.64 Å, so it doesn't simply lie on the face as that was cut."]}, "run_times": ["a search for a fragment's layers with the learned potential PET-MAD (214 atoms): 9,742 s on 16 vCPUs (AMD EPYC).", "anneals by molecular dynamics, and relaxations with a learned potential, and not DFT (149 atoms): 112 s on one shared H100.", "relaxations with a learned potential, and not DFT (149 atoms): 2 s on one shared H100.", "rev-vdW-DF2 relaxation of a slab in our DFT code, 5 runs (149 atoms): 133 to 330 s each on 16 vCPUs (AMD EPYC).", "rev-vdW-DF2 single point on a slab in our DFT code, with a search for lower electronic states, 3 runs (149 to 157 atoms): 248 to 834 s each on 16 vCPUs (AMD EPYC, Intel Xeon).", "a search for a fragment's poses with the learned potential PET-MAD (92 atoms): 930 s on 16 vCPUs (AMD EPYC).", "a search for a step's saddles with the learned potential PET-MAD, 2 runs (92 to 157 atoms): 965 to 2,178 s each on 16 vCPUs (AMD EPYC, Intel Xeon).", "a search for a fragment's poses among spectators with the learned potential PET-MAD (157 atoms): 4,850 s on 16 vCPUs (AMD EPYC).", "rev-vdW-DF2 search for a saddle and its ends in our DFT code, with the learned potential PET-MAD choosing the steps (157 atoms): 1,433 s on 16 vCPUs (Intel Xeon).", "r²SCAN+rVV10 single point on a slab in our DFT code, with a search for lower electronic states, 2 runs (149 to 157 atoms): 266 to 391 s each on 16 vCPUs (AMD EPYC, Intel Xeon).", "optB88-vdW single point on a slab in our DFT code, with a search for lower electronic states, 2 runs (149 to 157 atoms): 78 to 154 s each on 16 vCPUs (AMD EPYC, Intel Xeon).", "RPBE single point on a slab in our DFT code, with a search for lower electronic states, 2 runs (149 to 157 atoms): 63 to 102 s each on 16 vCPUs (AMD EPYC, Intel Xeon).", "rev-vdW-DF2 force constants of an adsorbate by finite differences in our DFT code, 2 runs (157 atoms): 508 to 1,622 s each on 16 vCPUs (Intel Xeon)."]}